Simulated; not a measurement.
{"formula": "Rb2In2B2P4O16(OH)2", "space_group": "P-1", "property": "elastic stiffness", "method": {"name": "r²SCAN, from the stresses under strains of about 1% with the atoms relaxed, at 0 K", "program": "dft", "known_error": "In our tests of r²SCAN on semiconductors and insulators without moments, the bulk modulus was typically 6% from the measured one (167 crystals), and the shear modulus 4%, mostly too high (57)."}, "notes": ["The constants are the independent ones, in Voigt's notation, with x along a and y in the plane of a and b.", "The first three moduli are a polycrystal's, as Hill's means of Reuss's and Voigt's bounds, and they give the sound speeds and the Debye temperature. The hydrostatic bulk modulus is a single crystal's, in the limit of zero pressure. The minimum conductivity is Cahill's estimate of what vibrations alone would carry in the same solid fully disordered, at high temperature, and isn't the crystal's.", "An elastically stable crystal can still have unstable vibrations.", "The remaining notes are on the crystal's structure and ground state.", "The gap in r²SCAN is typically 20 to 30% too narrow, by our tests."], "structure": {"cell": {"a": 5.342, "b": 8.405, "c": 8.461, "alpha": 87.72, "beta": 80.11, "gamma": 86.92}, "sites": [["Rb", "2i", 0.2232, 0.3288, 0.1173], ["In", "2i", 0.2192, 0.8116, 0.2055], ["H", "2i", 0.0961, 0.8771, 0.5284], ["B", "2i", 0.3912, 0.7278, 0.5632], ["P", "2i", 0.284, 0.9345, 0.8092], ["P", "2i", 0.3087, 0.4186, 0.6943], ["O", "2i", 0.0363, 0.9844, 0.7453], ["O", "2i", 0.0633, 0.3602, 0.7906], ["O", "2i", 0.2197, 0.808, 0.4628], ["O", "2i", 0.2248, 0.818, 0.9532], ["O", "2i", 0.2508, 0.5979, 0.6566], ["O", "2i", 0.3729, 0.3304, 0.5334], ["O", "2i", 0.4264, 0.075, 0.8469], ["O", "2i", 0.4617, 0.841, 0.6728], ["O", "2i", 0.4697, 0.5991, 0.2132]], "relaxed_in": "r²SCAN", "starting_structure": "a measured one from the Crystallography Open Database"}, "values": {"bulk_modulus_GPa": 63.1, "shear_modulus_GPa": 32.2, "young_modulus_GPa": 82.5, "poisson_ratio": 0.28, "elastically_stable": true, "elastic_constants_GPa": {"C11": 114, "C12": 36.7, "C13": 47.5, "C22": 78.9, "C23": 59.3, "C33": 116, "C44": 37.4, "C55": 36.4, "C66": 45.3, "C14": -10.1, "C15": 2.1, "C16": -0.2, "C24": -4.9, "C25": 2.6, "C26": -4.7, "C34": -15.8, "C35": 10.0, "C36": -11.7, "C45": -1.7, "C46": -6.2, "C56": -3.7}, "density_g_per_cm3": 3.72, "hydrostatic_bulk_modulus_GPa": 60.1, "bulk_modulus_bounds_GPa": [60.1, 66.2], "shear_modulus_bounds_GPa": [29.5, 34.8], "universal_anisotropy_index": 1.0, "bulk_over_shear_modulus": 1.96, "young_moduli_along_x_y_z_GPa": [90.2, 46.3, 60.4], "linear_compressibilities_along_x_y_z_per_TPa": [5.19, 8.33, 3.13], "longitudinal_sound_speed_km_per_s": 5.34, "transverse_sound_speed_km_per_s": 2.94, "mean_sound_speed_km_per_s": 3.28, "debye_temperature_K": 421, "minimum_lattice_thermal_conductivity_W_per_m_K": 1.2}, "ground_state": {"method": "r²SCAN", "program": "dft", "energy_above_hull_meV_per_atom": 0, "magnetic_order": "none"}, "run_times": {"this_property": ["r²SCAN relaxation in a fixed cell for the elastic constants, 13 runs (30 atoms, 60 k-points): from 27 s (4 steps) to 46 s (7 steps) on 16 vCPUs (AMD EPYC), summing to 8.1 min."]}}